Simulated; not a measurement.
{"formula": "Y2HfRh3", "space_group": "P-3m1", "property": "electric field gradients and quadrupole couplings", "method": {"name": "r²SCAN", "program": "dft", "known_error": "In our tests on 74 crystals, 83 quadrupole couplings of various elements lay typically 10% from the measured ones, and within 25% four times in five, though small ones can be far off."}, "notes": ["The gradients are for atoms at rest. Vzz is the tensor's principal value of largest size. A coupling is the size of eQVzz/h, for the isotope's tabulated quadrupole moment Q (Stone, IAEA, INDC(NDS)-0833, 2021). A site's number counts its element's sites in the structure's order.", "Spin–orbit coupling is left out, which can move the gradients at and beside Hf. In our tests it moved some heavy elements' by next to nothing, and Bi's in Bi₂Se₃ by over half."], "caution": "Some of these results are doubtful; see the notes after them.", "structure": {"cell": {"a": 4.722, "c": 5.904}, "sites": [["Y", "2d", "1/3", "2/3", 0.3339], ["Hf", "1a", 0, 0, 0], ["Rh", "1b", 0, 0, 0.5], ["Rh", "2d", "1/3", "2/3", 0.8595]], "relaxed_in": "r²SCAN", "starting_structure": "a calculated one from the Alexandria database"}, "values": {"sites": {"Y": {"Vzz_1e21_V_per_m2": -0.17, "asymmetry": 0.0}, "Hf": {"Vzz_1e21_V_per_m2": 3.74, "asymmetry": 0.0, "Vzz_axis": "along c (towards a neighbouring Rh)", "isotope": "177Hf", "quadrupole_coupling_size_MHz": 305, "highest_NQR_line_MHz": 65.4}, "Rh1": {"Vzz_1e21_V_per_m2": -4.14, "asymmetry": 0.0}, "Rh2": {"Vzz_1e21_V_per_m2": 1.16, "asymmetry": 0.0}}}, "ground_state": {"method": "r²SCAN", "program": "dft", "energy_above_hull_meV_per_atom": 39, "magnetic_order": "none"}, "notes_on_the_results": {"notes": ["At Y, Rh1 and Rh2, a coarser mesh of k-points may change the gradient by up to a quarter, or by 0.04 × 10²¹ V/m² where it is small."]}, "run_times": {"this_property": ["r²SCAN single point with electric field gradients (6 atoms, 3,888 k-points): 17 s on 16 vCPUs (AMD EPYC).", "r²SCAN single point with electric field gradients (6 atoms, 2,112 k-points): 30 s on 4 vCPUs (AMD EPYC).", "Together these used 6.5 vCPU-minutes."]}}